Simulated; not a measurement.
{"formula": "Ca2Cu2Zn3", "space_group": "C2/m", "property": "optical response and colour of a metal", "method": {"name": "r²SCAN", "program": "dft", "known_error": "In our tests on 21 metals, its reflectance near 633 nm missed the measured one by 4 percentage points in the median, but by 19 to 28 in copper, TiN and AuAl₂, and in an earlier test by 38 in VN."}, "notes": ["The spectrum is that of independent particles, without local fields or spin–orbit coupling. The free electrons' damping isn't calculated, but taken as 0.1 eV. The transitions between bands are smeared by 0.1 eV, and their lifetimes, which would smooth peaks and dips, are left out.", "A reflectance is a flat surface's at normal incidence, and the colour is that of its mirror reflection in daylight. They and ε are means over polarisations. The film is free-standing and has that mean ε, and the sunlight is AM1.5G. The sphere is far smaller than the wavelength, and a value for a range is a mean over photon energy.", "r²SCAN puts the filled d bands of Cu too high, so any transitions from them begin too low, in a true metal by some tenths of an eV.", "The lowest plasmon is taken as the first energy at which ε₁ rises through zero with an ε₂ under 2, or under 5 if that zero is sharp. The strongest peak of energy loss can lie far higher. Over 8 eV ε₁ often grazes zero, so the plasmon can be many eV wide, and another zero could have counted. Its energy hasn't been tested against measurement."], "values": {"unscreened_plasma_energy_of_free_electrons_eV": 5.55, "least_unscreened_plasma_energy_over_polarisations_eV": 4.1, "polarisation_of_plasmon_and_onset": "in the direction in which the crystal conducts best", "lowest_plasmon_eV": 11.43, "interband_onset_eV": null, "reflectance_percent": {"450 nm": 56, "550 nm": 63, "633 nm": 71, "650 nm": 72}, "permittivity_at_633_nm": {"ε1": -11, "ε2": 8.7}, "interband_ε2": {"0.5 eV": 80, "0.75 eV": 52, "1 eV": 34, "1.25 eV": 20, "1.5 eV": 13, "2 eV": 8.0, "3 eV": 6.3, "5 eV": 4.1}, "plasmonic_quality_−ε1/ε2_at_633_nm": 1.3, "colour_CIELAB": {"L*": 84, "a*": 4, "b*": 8, "C*": 9}, "sunlight_absorbed_by_an_opaque_piece_percent": 28, "daylight_through_a_10_nm_film_percent": 42, "width_of_hyperbolic_range_eV": 0.0, "absorption_of_a_small_sphere_in_water_um2_per_um3": {"400 to 700 nm": 28, "700 to 1350 nm": 4.1}, "mean_interband_ε2_from_800_to_2500_nm": 37}, "structure": {"cell": {"a": 10.375, "b": 4.071, "c": 7.106, "beta": 118.39}, "sites": [["Ca", "4i", 0.3638, 0, 0.236], ["Cu", "4i", 0.3723, 0, 0.8039], ["Zn", "2a", 0, 0, 0], ["Zn", "4i", 0.1534, 0, 0.4303]], "relaxed_in": "r²SCAN", "starting_structure": "a calculated one from the Alexandria database"}, "ground_state": {"method": "r²SCAN", "program": "dft", "energy_above_hull_meV_per_atom": 13, "magnetic_order": "none"}, "notes_on_the_results": {"notes": ["The free electrons' plasma energy is 5.55 eV (6.3 along b, 5.9 at 42° from c and 4.1 at 14° from a). The plasmon is given for light polarised in the direction in which the crystal conducts best. With the transitions between bands, the lowest plasmon lies at 11.43 eV, where that polarisation's ε₁ rises through zero and ε₂, with the free electrons' part, is 0.59.", "For light polarised in the direction in which the crystal conducts best, the ε₂ of the transitions between bands is already over 1 at 0.3 eV, the lowest energy that is looked at, so no onset is given. A clear window, in which it stays under 1 just above the plasmon, is looked for only where the plasmon lies under 5 eV.", "At 633 nm, by axis, ε is −16 + 8.8i along b, −12 + 7.4i at 41° from c and −5.8 + 9.8i at 12° from a. Depending on the polarisation, the reflectance runs from 58 to 80%, a contrast of 23 points by the unrounded values.", "The absorption of a small sphere of it in water has no strong, clear peak between 0.5 and 5 eV, but rises to 103 μm² per μm³ by 5 eV. The sphere's plasmon needs ε₁ near −3.5 and a small ε₂.", "From 3.06 eV to 3.93 eV, ε₁ is negative for one polarisation and positive for another. But to count as hyperbolic it has to be larger in size than ε₂ in both, and no such range is 0.05 eV wide. Within that stretch it comes nearest at 3.60 eV, where ε is −5.4 + 6.5i at 59° from a and 0.86 + 6.6i at 30° from c."]}, "run_times": {"this_property": ["r²SCAN single point with independent-particle optics (7 atoms, 450 k-points, 97 bands, k·p interpolation between the k-points): 2.5 min on 4 vCPUs (AMD EPYC)."]}}